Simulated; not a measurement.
{"formula": "BaPbO3", "space_group": "I4/mcm", "property": "elastic stiffness", "method": {"name": "r²SCAN, from the stresses under small strains with the atoms relaxed, at 0 K", "program": "dft", "known_error": "In our tests of r²SCAN on semiconductors and insulators without moments, the bulk modulus was typically 6% from the measured one (167 crystals), and the shear modulus 4%, mostly too high (57). The strained cells have tetrahedra with Blöchl's correction."}, "notes": ["The values leave out spin–orbit coupling."], "caution": "Some of these results are doubtful; see the notes after them.", "values": {"bulk_modulus_GPa": null, "shear_modulus_GPa": null, "young_modulus_GPa": null, "poisson_ratio": null, "elastically_stable": null, "elastic_constants_GPa": null, "density_g_per_cm3": 8.27}, "measured": ["Measured on BaPbO3 (perovskite, Pm-3m): density 8.3 g/cm³.", "Measured on BaPbO3 (perovskite type): density 8.352 g/cm³ (X-ray cell volume)."], "structure": {"cell": {"a": 6.017, "c": 8.707}, "sites": [["Ba", "4b", 0, 0.5, 0.25], ["Pb", "4c", 0, 0, 0], ["O", "4a", 0, 0, 0.25], ["O", "8h", 0.2022, 0.7022, 0]], "relaxed_in": "r²SCAN", "starting_structure": "a calculated one from the Materials Project"}, "ground_state": {"method": "r²SCAN", "program": "dft", "energy_above_hull_meV_per_atom": 0, "magnetic_order": "none"}, "notes_on_the_results": {"notes": ["A strain of about 1% moves atoms by up to 0.23 Å, too far for the stresses to be taken as linear in it, so there are no reliable elastic constants. The crystal is very soft along that motion, or unstable. Atoms of the site O1, counting that element's sites in the structure's order, move furthest, one of them roughly along b, under the strain ε₂ = +1%, ε₅ = −1.5% (x along a and y in the plane of a and b).", "A linear fit to the stresses all the same gives, in GPa, C₁₁ = 160, C₁₂ = 76.5, C₁₃ = 86.5, C₃₃ = 221, C₄₄ = 24.1, C₆₆ = 65.6 (atoms relaxed under strains of about 1%, x along a and y in the plane of a and b). Hill's mean of those gives a bulk modulus of 114 GPa and a shear modulus of 38.8 GPa. These numbers may be far off, and don't count as results.", "The remaining notes are on the crystal's structure and ground state.", "In r²SCAN, a gap as narrow as this crystal's is often half the real one, or less."]}, "run_times": {"this_property": ["r²SCAN relaxation in a fixed cell for the elastic constants, 4 runs (10 atoms, 11×11×11 k-mesh): from 11 s (4 steps) to 30 s (6 steps) on 16 vCPUs (AMD EPYC), summing to 77 s."]}}